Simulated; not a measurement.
{"formula": "Na3AmF6", "space_group": "P2_1/c", "property": "orbital make-up of the electronic states", "method": {"name": "r²SCAN, with Löwdin's projections of the states", "program": "our DFT code", "known_error": "In our tests on 61 crystals, our DFT code and VASP agreed within 0.05 eV on a centre and 1 point on a share nine times in ten, but another choice of orbitals often changes a share by 10 to 60% of itself, and typically moves a centre by 0.1 eV, or by 0.3 for an early metal's d and 0.7 for a metal's p."}, "notes": ["Our DFT code projects the states on free atoms' orbitals, made orthogonal by Löwdin's method, and our own script averages over energy, so counts and shares are approximate.", "A shell's centre is the mean energy of the middle 80% of its filled states, over all its element's atoms, and its marks are the means around their 10% and 90% points. Its count includes its share of the bonds, so a formally empty shell has one too.", "What a shell has below the lowest energy that is counted, as in the 2s bands of N, O and F, is left out, so its count can be short.", "Energies are from the valence-band top, and states are counted down to −12 eV. A shell may have gaps between its marks, so its centre is a mean and needn't be a level. Weight in a distant band can pull a mark far out, and the centre too.", "In reality the 5f states of Am are much changed by spin–orbit coupling and by correlation, which are left out, so their figures are only a rough guide.", "The shares of the highest filled and the lowest empty state are means over any states that are degenerate with them. Those within 0.3 eV can differ, since a flatter band nearby can outweigh that state.", "The rest of the states lies in shells that aren't named, such as most elements' outer s, or in no orbital, as between the atoms. Most metals' empty p shells aren't projected on, so their neighbours' counts and shares take in part of that weight.", "The d shell of Am is wide enough to take in part of the neighbours' states, so its weight in the filled states can be too high.", "The remaining notes are on the crystal's structure and ground state.", "Nearly all the compounds of Am from which the hull is built are copies of like elements' compounds, so a missing competing phase is likelier than usual.", "A partly filled 5f shell has several states in r²SCAN, and a calculation can end in one that is up to 0.1 eV per atom above the lowest, with another gap and another ranking of the magnetic orders. In our tests against measurement, r²SCAN bound trivalent americium too weakly, by about 0.8 eV for each Am atom, and tetravalent by 0.4. So it can make americium divalent where it really isn't.", "The ground state's moments on americium are the spins alone, without the orbital moments that spin–orbit coupling brings. In trivalent americium, the usual kind, the orbital moment cancels the spin, so americium may really have no moment.", "r²SCAN puts the filled 5f levels of americium too high and the empty ones too low, so the real gap may be much wider than r²SCAN's, as it was by 1.5 to 2 eV in our tests of three dioxides.", "With spin–orbit coupling a gap in r²SCAN is usually too narrow, so it needn't be nearer the real one than the gap without.", "r²SCAN can choose the wrong magnetic order, or give one to a crystal that really has none."], "caution": "The crystal's structure or ground state is in some doubt; see the notes after the results.", "structure": {"cell": {"a": 5.792, "b": 5.919, "c": 9.953, "beta": 120.65}, "sites": [["Na", "2a", 0, 0, 0], ["Na", "4e", 0.2027, 0.0552, 0.7386], ["Am", "2d", 0.5, 0, 0.5], ["F", "4e", 0.1171, 0.1946, 0.4235], ["F", "4e", 0.204, 0.7073, 0.4059], ["F", "4e", 0.4233, 0.1103, 0.2577]], "relaxed_in": "r²SCAN", "starting_structure": "a guess, made by putting other elements into a known structure and scaling its cell"}, "values": {"filled_shells": {"Am 6d": {"electrons_per_atom": 1.0, "centre_eV": -5.4, "lower_mark_eV": -5.8, "upper_mark_eV": -4.7}, "Am 5f": {"electrons_per_atom": 6.2, "centre_eV": -0.51, "lower_mark_eV": -2.7, "upper_mark_eV": 0.0}, "F 2p": {"electrons_per_atom": 5.6, "centre_eV": -4.78, "lower_mark_eV": -5.6, "upper_mark_eV": -4.2}}, "shares_within_0.3_eV_of_the_valence_band_top_percent": {"Am 5f": 91, "F 2p": 7, "the rest": 1}, "shares_within_0.3_eV_of_the_conduction_band_bottom_percent": {"Am 5f": 90, "F 2p": 8, "the rest": 2}, "shares_of_the_highest_filled_state_percent": {"Am 5f": 91, "F 2p": 8, "the rest": 1}, "shares_of_the_lowest_empty_state_percent": {"Am 5f": 90, "F 2p": 8, "the rest": 2}, "other_spins_edge_below_the_valence_band_top_eV": 3.9, "other_spins_edge_above_the_conduction_band_bottom_eV": 2.2, "top_and_bottom_have_opposite_spins": false}, "ground_state": {"method": "r²SCAN", "program": "our DFT code", "energy_above_hull_meV_per_atom": 97, "magnetic_order": "ferromagnetic", "kind_of_order_is_decided_in_this_method": false}, "notes_on_the_results": {"notes": ["The remaining notes are on the crystal's structure and ground state.", "The magnetic order is undecided, since the lowest states are too close to rank with confidence."]}, "run_times": {"this_property": ["Our DFT code, r²SCAN single point with density of states (20 atoms, 100 k-points, 700-point k-mesh for the density of states, spin-polarised): 98 s on 16 vCPUs (Intel Xeon)."]}}